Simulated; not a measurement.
{"formula": "Y2FeSbO7", "space_group": "Imma", "property": "band gap", "method": {"name": "HSE06, without phonons or spin–orbit coupling, but for the values that name the coupling", "program": "dft", "known_error": "In our tests on 44 magnetic insulators of 3d metals, HSE06 missed the measured gap, mostly an edge of absorption, by 0.7 eV on average, and was usually too wide."}, "notes": ["HSE06's band edges were sought on its k-mesh, at points where the ground state's bands lie at or near their edges, and where its own levels pointed to a narrower gap. So a place that symmetry doesn't fix is usually taken from those bands, and is only rough.", "Excitations within a partly filled d shell can absorb light far below this gap.", "That is with the moments along c, and is only an estimate, since a magnet's band edges may be other states in the two methods.", "Coordinates of k are in the reciprocal axes of the conventional cell.", "The remaining notes are on the crystal's structure and ground state.", "r²SCAN+U can choose the wrong magnetic order, or give one to a crystal that really has none."], "values": {"band_gap_eV": 3.4, "gap_type": "indirect", "valence_top_at": "near k = (0.5, 0.44, 0.47)", "conduction_bottom_at": "Γ", "least_direct_gap_eV": 3.6, "least_direct_gap_at": "zone-boundary point k = (0.5, 0.5, 0)", "band_gap_with_spin_orbit_eV": 3.4, "sizes_of_the_largest_moments_within_atomic_spheres_μB": {"Fe": 4.06}}, "structure": {"cell": {"a": 7.187, "b": 7.31, "c": 10.213}, "sites": [["Y", "4a", 0, 0, 0], ["Y", "4c", 0.25, 0.25, 0.25], ["Fe", "4d", 0.25, 0.25, 0.75], ["Sb", "4b", 0, 0, 0.5], ["O", "4e", 0, 0.25, 0.1268], ["O", "4e", 0, 0.25, 0.4219], ["O", "4e", 0, 0.25, 0.8377], ["O", "16j", 0.2037, 0.0354, 0.6256]], "relaxed_in": "r²SCAN+U (U = 2.5 eV on Fe)", "starting_structure": "a calculated one from the Materials Project"}, "ground_state": {"method": "r²SCAN+U", "program": "dft", "energy_above_hull_meV_per_atom": 0, "band_gap_eV": 2.43, "band_gap_with_spin_orbit_eV": 2.43, "magnetic_order": "antiferromagnetic"}, "notes_on_the_results": {"notes": ["Spin–orbit coupling doesn't change the gap in r²SCAN+U on this structure, and so is taken not to change HSE06's."]}, "run_times": {"this_property": ["HSE06 single point with band energies (22 atoms, 3×3×3 k-mesh, bands at 5 k-points, spin-polarised): 40 s on 16 vCPUs (AMD EPYC)."]}}